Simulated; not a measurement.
{"material": "amorphous Al₃₆Si₃₄Y₃₀ oxynitride with 11% N", "family": "silicate glasses and oxynitrides", "design": {"base": "Al", "second": "Y", "second_percent": 30, "third": "Si", "third_percent": 34, "fourth": null, "fourth_percent": 0, "nitrogen": 11}, "nominal_atomic_percent": {"Al": 13.94, "N": 6.74, "O": 54.54, "Si": 13.16, "Y": 11.61}, "method": "One cell of this glass, which learned potentials quenched from the melt and DFT then relaxed. One cell's values scatter about the glass's. Springs kept the hot anions from pairing. So fast a quench leaves more disorder than a real glass has, and the composition may really crystallise or unmix. VASP then calculated the cells in r²SCAN+rVV10 at one k-point, without spin. A cell counts as relaxed if no force is over 0.15 eV/Å. A learned potential proposes how the ions follow a strain or a field, and directions in which it slides are pinned. That can leave one cell's modulus a fifth too high. The moduli are Voigt's averages, an upper bound. Neighbours are counted within 1.32 times the cation's usual distance to its three nearest anions, and their means are over the cations. The mean bond length averages each kind of bond's median. The formation energy is from the elements' crystals and molecules, whose runs had their own cutoff and k-meshes, with no correction. The electrons' responses are plain r²SCAN's. The spectrum is of independent electrons on a finer mesh, with the empty bands raised by HSE06's shift. Tauc's line is fitted where α is 30,000 to 200,000 per cm, and no gap is given where it ends well below the cells' lowest transitions. The index is at 633 nm, from ε∞ in a finite field, with that spectrum's dispersion.", "check_against_measurements": {"summary": "Against measurements on dense films and bulk glasses of oxides and oxynitrides, this method's mean error, and its root-mean-square error in a change, were: density 1% low and 5% (45 cases); Young's modulus 18% low and 21% (29 cases); index 1% high and 3% (34 cases); dielectric constant κ 3% low and 37% (76 cases); Tauc gap 13% low and 23% (31 cases, and 1 with no value). Over amorphous materials of all sorts, they were 1% high and 2% for 50 bond lengths, and 1% high and 13% for 53 coordination numbers. No formation energy or thermal conductivity was compared.", "properties": {"density": {"bar": "met", "least_change_taken_as_resolved": "12%"}, "Young's modulus": {"bar": "missed, with an error in a change of 21% (23% among films), against a bar of 11% and 64% for predicting no change", "least_change_taken_as_resolved": "26%"}, "refractive index": {"bar": "missed, with an error in a change of 4.1% among films, against a bar of 3.5% and 19% for predicting no change", "least_change_taken_as_resolved": "7%"}, "dielectric constant κ": {"bar": "missed, with an error in a change of 37% (45% among films), against a bar of 15% and 90% for predicting no change", "least_change_taken_as_resolved": "57%"}, "Tauc gap": {"bar": "missed, with an error in a change of 23%, against a bar of 9% and 39% for predicting no change", "least_change_taken_as_resolved": "26%"}, "mean bond length": {"bar": "missed, with an error in a change of 2.7% among films, against a bar of 2% and 22% for predicting no change", "least_change_taken_as_resolved": "4%"}, "mean coordination number": {"bar": "missed, with an error in a change of 13% (15% among films), against a bar of 10% and 69% for predicting no change", "least_change_taken_as_resolved": "17%"}}}, "atoms_in_the_cell": {"Al": 13, "N": 7, "O": 53, "Si": 13, "Y": 12}, "density_g_per_cm3": 3.429, "youngs_modulus_gpa": 92.187, "mean_coordination": 4.684, "mean_bond_length_angstrom": 1.968, "formation_energy_ev_per_atom": -3.1, "static_dielectric_constant": 8.455, "refractive_index": 1.73, "tauc_gap_ev": 5.35, "bulk_modulus_gpa": 75.019, "shear_modulus_gpa": 35.588, "electronic_dielectric_constant": 2.932, "hse06_gap_between_levels_at_gamma_ev": 5.002, "failures": [], "structure_from_the_learned_potential": {"cubic_cell_side_angstrom": 10.986, "positions_angstrom": {"Al": [[0.899, 6.672, 2.769], [7.691, 2.515, 6.334], [8.456, 7.015, 0.573], [5.745, 10.249, 2.881], [1.256, 9.967, 4.597], [10.696, 3.415, 7.371], [0.554, 6.352, 7.3], [6.349, 2.756, 9.377], [6.183, 9.163, 6.57], [10.122, 7.591, 4.859], [2.264, 1.49, 3.25], [7.552, 0.869, 3.857], [10.267, 2.835, 10.426]], "N": [[0.632, 2.709, 0.726], [1.309, 7.968, 1.508], [0.875, 8.181, 4.425], [5.625, 9.481, 4.847], [0.86, 2.127, 6.67], [0.564, 10.176, 0.12], [8.618, 5.338, 1.217]], "O": [[3.156, 1.911, 4.688], [7.637, 7.187, 10.022], [8.941, 8.738, 4.366], [7.548, 10.306, 2.872], [2.518, 4.479, 9.77], [3.645, 7.472, 4.773], [10.118, 6.466, 3.363], [6.541, 3.602, 1.567], [4.975, 8.205, 7.494], [10.353, 3.733, 9.007], [4.675, 5.706, 8.837], [1.792, 5.791, 4.17], [2.122, 6.921, 6.642], [1.066, 5.31, 1.574], [3.028, 0.32, 7.076], [9.931, 9.557, 2.065], [7.196, 4.083, 10.087], [3.507, 4.251, 7.137], [1.126, 0.098, 8.661], [7.955, 0.871, 5.61], [8.885, 2.732, 0.574], [3.904, 0.283, 10.261], [7.839, 7.94, 1.93], [0.577, 10.578, 6.116], [0.801, 0.399, 3.578], [9.338, 3.028, 6.305], [9.692, 9.901, 8.929], [5.314, 4.826, 3.449], [7.997, 4.996, 3.913], [9.974, 7.814, 0.083], [0.391, 6.845, 8.943], [1.503, 3.108, 3.238], [5.938, 9.69, 9.782], [5.426, 10.593, 1.204], [10.034, 1.094, 10.08], [0.556, 4.762, 6.656], [10.209, 3.949, 2.871], [6.544, 3.199, 5.218], [3.351, 8.236, 10.245], [9.103, 1.396, 3.279], [4.298, 9.054, 2.678], [4.592, 3.028, 9.308], [10.132, 7.145, 6.547], [7.713, 8.981, 7.383], [6.493, 1.173, 10.217], [3.008, 10.041, 4.677], [5.202, 5.909, 0.933], [2.777, 0.844, 1.738], [5.663, 10.748, 7.326], [5.817, 0.91, 3.62], [6.266, 5.773, 5.716], [3.909, 3.642, 1.468], [7.115, 2.167, 7.92]], "Si": [[9.155, 5.182, 2.819], [5.197, 4.538, 1.816], [10.869, 10.747, 9.67], [1.44, 0.626, 7.123], [3.777, 4.337, 8.762], [7.802, 3.953, 0.598], [0.63, 3.786, 2.024], [5.484, 10.982, 10.678], [2.049, 7.142, 5.037], [4.157, 8.943, 4.29], [10.952, 8.816, 0.927], [8.553, 9.031, 2.841], [6.519, 4.704, 4.551]], "Y": [[2.942, 2.411, 0.116], [10.22, 1.288, 5.17], [7.568, 10.92, 8.469], [10.297, 0.911, 1.545], [4.516, 6.292, 6.693], [1.738, 6.489, 10.592], [3.88, 9.833, 8.505], [2.113, 3.705, 5.444], [9.206, 7.82, 8.583], [2.889, 9.736, 0.977], [5.458, 7.203, 10.234], [4.736, 0.764, 5.549]]}}, "structure_relaxed_by_dft": {"cubic_cell_side_angstrom": 10.973, "positions_angstrom": {"Al": [[0.901, 6.673, 2.78], [7.685, 2.519, 6.329], [8.446, 7.011, 0.571], [5.74, 10.231, 2.885], [1.246, 9.955, 4.576], [10.687, 3.415, 7.364], [0.559, 6.343, 7.303], [6.348, 2.747, 9.368], [6.185, 9.154, 6.547], [10.098, 7.569, 4.858], [2.26, 1.485, 3.248], [7.535, 0.879, 3.85], [10.248, 2.839, 10.414]], "N": [[0.635, 2.719, 0.717], [1.317, 7.975, 1.528], [0.865, 8.159, 4.414], [5.616, 9.466, 4.825], [0.867, 2.129, 6.683], [0.554, 10.173, 0.126], [8.621, 5.329, 1.211]], "O": [[3.142, 1.9, 4.693], [7.627, 7.174, 10.008], [8.916, 8.715, 4.37], [7.544, 10.303, 2.875], [2.502, 4.464, 9.746], [3.638, 7.451, 4.764], [10.1, 6.458, 3.357], [6.529, 3.607, 1.57], [4.978, 8.193, 7.473], [10.317, 3.745, 8.995], [4.661, 5.707, 8.833], [1.787, 5.776, 4.179], [2.121, 6.924, 6.65], [1.07, 5.313, 1.587], [3.024, 0.294, 7.058], [9.918, 9.55, 2.078], [7.186, 4.081, 10.075], [3.515, 4.243, 7.121], [1.123, 0.093, 8.65], [7.95, 0.878, 5.603], [8.871, 2.724, 0.585], [3.906, 0.285, 10.241], [7.819, 7.933, 1.924], [0.569, 10.57, 6.093], [0.791, 0.399, 3.557], [9.33, 3.033, 6.295], [9.677, 9.889, 8.92], [5.295, 4.822, 3.455], [7.984, 4.972, 3.9], [9.966, 7.807, 0.098], [0.403, 6.85, 8.941], [1.506, 3.097, 3.236], [5.935, 9.671, 9.771], [5.429, 10.575, 1.206], [10.016, 1.105, 10.057], [0.563, 4.759, 6.653], [10.206, 3.937, 2.88], [6.53, 3.196, 5.218], [3.343, 8.227, 10.223], [9.086, 1.405, 3.275], [4.299, 9.024, 2.661], [4.595, 3.023, 9.297], [10.122, 7.122, 6.543], [7.713, 8.968, 7.364], [6.493, 1.172, 10.208], [2.994, 10.019, 4.64], [5.197, 5.915, 0.942], [2.783, 0.841, 1.736], [5.664, 10.731, 7.309], [5.802, 0.915, 3.612], [6.27, 5.774, 5.713], [3.891, 3.646, 1.459], [7.114, 2.164, 7.913]], "Si": [[9.148, 5.169, 2.813], [5.182, 4.54, 1.819], [10.853, 10.738, 9.662], [1.436, 0.617, 7.111], [3.774, 4.332, 8.75], [7.794, 3.953, 0.6], [0.638, 3.785, 2.022], [5.486, 10.965, 10.666], [2.041, 7.133, 5.041], [4.154, 8.918, 4.273], [10.946, 8.81, 0.94], [8.535, 9.019, 2.843], [6.51, 4.7, 4.546]], "Y": [[2.942, 2.394, 0.105], [10.203, 1.298, 5.158], [7.567, 10.902, 8.45], [10.274, 0.918, 1.546], [4.513, 6.288, 6.682], [1.743, 6.481, 10.587], [3.872, 9.806, 8.495], [2.115, 3.704, 5.434], [9.193, 7.803, 8.567], [2.903, 9.721, 0.976], [5.458, 7.205, 10.224], [4.729, 0.765, 5.544]]}}, "run_times": ["melt and quench on the learned potential PET-MAD-S 1.6 (with VASP's single points, to correct its pressure), 6 runs (98 to 101 atoms): 3,329 to 7,121 s each on 4 vCPUs (AMD EPYC, Intel Xeon).", "r²SCAN+rVV10 relaxation in VASP, 6 runs (98 to 101 atoms): 250 to 764 s each on 16 vCPUs (AMD EPYC, Intel Xeon).", "r²SCAN response to a field in VASP, 4 runs (98 to 101 atoms): 748 to 1,692 s each on 16 vCPUs (AMD EPYC, Intel Xeon).", "r²SCAN+rVV10 force constants in VASP, 4 runs (98 to 101 atoms): 542 to 1,120 s each on 16 vCPUs (AMD EPYC, Intel Xeon).", "r²SCAN+rVV10 elastic constants in VASP, 6 runs (98 to 101 atoms): 649 to 2,998 s each on 16 vCPUs (AMD EPYC).", "HSE06 levels in VASP, 4 runs (98 to 101 atoms): 140 to 505 s each on 16 vCPUs (AMD EPYC, Intel Xeon).", "r²SCAN optical spectrum in VASP, 4 runs (98 to 101 atoms): 486 to 562 s each on 16 vCPUs (AMD EPYC, Intel Xeon)."]}